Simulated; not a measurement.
{"formula": "Na4ZnO3", "space_group": "Cc", "property": "spin–orbit splittings at the band edges", "method": {"name": "r²SCAN with spin–orbit coupling", "program": "dft", "known_error": "In our tests on 11 semiconductors with no atom heavier than tellurium, r²SCAN's split-off energies were typically 5% under the measured ones (in Carrier and Wei, arXiv:cond-mat/0403409), while its gaps are usually too narrow, and its spin splittings have had only one test against measurement (Sakano et al., arXiv:1205.3005)."}, "notes": ["The bands, and so the gap, were made self-consistent with spin–orbit coupling, with no atom moved.", "The remaining notes are on the crystal's structure and ground state.", "The gap of an oxide of Zn, Cd, In or tetravalent Sn in r²SCAN is often half the real one."], "values": {"r²SCAN_gap_without_the_coupling_eV": 1.77, "r²SCAN_gap_with_the_coupling_eV": 1.77, "valence_top_at": "Γ", "conduction_bottom_at": "Γ", "valence_spin_splitting_meV": 0, "valence_spin_splitting_coefficient_α_eV_Å": "under 0.05", "conduction_spin_splitting_meV": 0, "conduction_spin_splitting_coefficient_α_eV_Å": "under 0.05"}, "structure": {"cell": {"a": 11.031, "b": 5.769, "c": 8.041, "beta": 113.47}, "sites": [["Na", "4a", 0, 0.1584, 0], ["Na", "4a", 0.0806, 0.2829, 0.6942], ["Na", "4a", 0.1729, 0.1613, 0.4063], ["Na", "4a", 0.2689, 0.3451, 0.1012], ["Zn", "4a", 0.4069, 0.1476, 0.7869], ["O", "4a", 0.0705, 0.5004, 0.9359], ["O", "4a", 0.2394, 0.0098, 0.6985], ["O", "4a", 0.4507, 0.4536, 0.7369]], "relaxed_in": "r²SCAN", "starting_structure": "a calculated one from the Open Quantum Materials Database"}, "ground_state": {"method": "r²SCAN", "program": "dft", "energy_above_hull_meV_per_atom": 28, "magnetic_order": "none"}, "notes_on_the_results": {"notes": ["Without the coupling, neither edge is a threefold level that lies clear of the other bands, so no split-off energy is given.", "Spins at the valence edge: the band's two branches lie within 1 meV of each other. Near Γ they have no splitting that is linear in k, or one with a coefficient under 0.05 eV Å. The fit gives about 0.027, which is too small to be resolved here.", "Spins at the conduction edge: the band's two branches lie within 1 meV of each other. Near Γ they have no splitting that is linear in k, or one with a coefficient under 0.05 eV Å. The fit gives about 0.007, which is too small to be resolved here."]}, "run_times": {"this_property": ["r²SCAN+SOC single point with band energies (16 atoms, 48 k-points, with a search for the band edges over many further k-points): 26 s on 16 vCPUs (Intel Xeon)."]}}